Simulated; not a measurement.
{"formula": "LaCrAl4", "space_group": "Pmma", "property": "magnetic ground state among collinear orders", "method": {"name": "r²SCAN", "program": "dft", "known_error": "On metals of V to Ni other than oxides and halides in our tests, it told rightly whether a magnet has a net moment or is an antiferromagnet in 82 of 96, made strong magnets' net moments 14% too large on average, and gave moments to 13 of 22 that have no magnetic order. Its competing phases and elements may have used any of our builds. Put on one zero, their energies agreed within 0.13 meV per atom in nine of ten, but about one magnetic run in fifty ended in another state."}, "notes": ["The moments are spins alone, and a site's is that within a sphere whose radius is about 0.4 of its atom's shortest bond.", "A label such as Al1 counts that element's sites, in the structure's order.", "Moments that are too large can reverse the polarisation's sign, as they do in iron.", "r²SCAN puts the magnetic metals Cr, Fe and Co too low in energy beside many of their compounds, so one that has been made can seem unstable, most of all where that element is among its competing phases.", "In our tests r²SCAN made most magnetic metals' net moments too large, a few by over half. A weak moment can be several times too large, and even a large one may not be real."], "caution": "Some of these results are doubtful; see the notes after them.", "structure": {"cell": {"a": 7.912, "b": 4.184, "c": 7.046}, "sites": [["La", "2e", 0.25, 0, 0.3768], ["Cr", "2e", 0.25, 0, 0.7956], ["Al", "2a", 0, 0, 0], ["Al", "2f", 0.25, 0.5, 0.0381], ["Al", "4j", 0.0605, 0.5, 0.706]], "relaxed_in": "r²SCAN", "starting_structure": "a calculated one from the Alexandria database"}, "values": {"magnetic_order": "ferromagnetic", "kind_of_order_is_decided_in_this_method": true, "net_moment_μB_per_formula_unit": 2.76, "magnetisation_T": 0.28, "site_moments_μB": {"Cr": 2.59, "Al1": -0.04}, "spin_polarisation_at_fermi_level_percent": -61, "list_of_orders": [{"order": "parallel spins", "energy_meV_per_magnetic_atom": 0}, {"order": "spins opposed in none of the Cr–Cr pairs at 4.17 Å, 1/4 at 4.90 Å, 1/4 at 5.75 Å and half at 7.05 Å", "energy_meV_per_magnetic_atom": 55}, {"order": "spins opposed in none of the Cr–Cr pairs at 4.17 Å, all at 4.90 Å, none at 5.75 Å and all at 7.05 Å", "energy_meV_per_magnetic_atom": 89}, {"order": "spins opposed in none of the Cr–Cr pairs at 4.17 Å, half at 4.90 Å, half at 5.75 Å and none at 7.05 Å", "energy_meV_per_magnetic_atom": 90}, {"order": "spins opposed in all of the Cr–Cr pairs at 4.17 Å, all at 4.90 Å, all at 5.75 Å and none at 7.05 Å", "energy_meV_per_magnetic_atom": 143}]}, "ground_state": {"method": "r²SCAN", "program": "dft", "energy_above_hull_meV_per_atom": 95}, "notes_on_the_results": {"notes": ["By their coarse meshes of k-points, the list's energies can be several meV off.", "The polarisation is averaged over about 0.1 eV, and is negative since it favours the minority spin.", "This is the lowest state found from 14 collinear starts. The list's distances and energies, per Cr, are from rougher runs with fewer k-points, on the structure relaxed from parallel spins. With the two compared states relaxed and with the full k-points, the best other state of short period (spins opposed in none of the pairs at 4.17 Å, all at 4.90 Å, none at 5.75 Å and all at 7.05 Å) lies 83 meV per Cr higher. An order that turns over less often, as with two layers up and two down, or unevenly, as with one spin in four, lies closer to parallel spins, at +55 meV per Cr in the rougher runs, but isn't counted as the best other state. The list leaves out further states, from +103 up."]}}